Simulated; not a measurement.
{"material": "amorphous Ti₆₃Nb₃₀Ta₇ oxide", "nominal_atomic_percent": {"Nb": 9.42, "O": 68.6, "Ta": 2.2, "Ti": 19.78}, "how_its_cells_were_made": "The learned potential PET-MAD-S 1.6 cooled 6 melts of about 102 atoms (starting temperature 3200 to 3700 K) at 70 to 81 K/ps, with its pressure corrected to DFT's, to 45% of their starting temperature, and then to 300 K in a few ps. VASP, in r²SCAN+rVV10 without spin, then relaxed each glass's atoms and volume at 0 K. Springs kept the hot anions from pairing. So fast a quench leaves more disorder than a real glass has, and the composition may really crystallise or unmix.", "cell": "Number 6 of 6. One cell's values scatter about the glass's.", "atoms_in_the_cell": {"Nb": 10, "O": 70, "Ta": 2, "Ti": 20}, "structure": {"method": "A learned potential's quench, last relaxed in r²SCAN+rVV10 by our DFT code.", "cubic_cell_side_angstrom": 10.616, "positions_angstrom": {"Nb": [[3.05, 0.06, 10.0], [2.61, 6.77, 3.82], [4.53, 8.22, 6.64], [0.87, 0.46, 2.31], [10.28, 6.88, 6.12], [9.06, 1.06, 4.38], [3.3, 3.9, 9.57], [10.31, 2.8, 9.67], [5.94, 7.24, 3.77], [1.7, 4.14, 1.93]], "O": [[8.46, 4.56, 3.71], [7.36, 5.04, 1.41], [8.4, 9.69, 1.74], [8.25, 7.96, 7.3], [3.7, 2.01, 10.29], [0.18, 9.28, 1.72], [10.41, 1.81, 7.95], [4.77, 3.07, 2.57], [0.11, 6.92, 7.91], [6.21, 3.14, 4.96], [1.32, 3.44, 5.91], [1.78, 8.36, 3.89], [2.12, 2.35, 2.39], [1.3, 7.83, 10.23], [10.51, 10.19, 4.0], [10.02, 7.13, 2.86], [5.27, 0.43, 3.79], [5.55, 6.75, 7.64], [6.47, 2.07, 8.87], [1.2, 6.36, 5.3], [9.31, 10.55, 6.26], [7.27, 5.87, 9.37], [8.56, 8.26, 10.08], [3.73, 2.21, 4.65], [4.07, 4.21, 6.12], [3.15, 7.96, 7.86], [4.13, 7.49, 2.83], [10.23, 1.72, 2.99], [2.37, 5.44, 8.99], [1.8, 6.31, 2.02], [10.52, 4.21, 8.36], [0.84, 9.0, 6.4], [9.44, 5.13, 6.12], [5.94, 8.43, 10.15], [2.05, 10.51, 8.53], [3.4, 4.43, 0.79], [10.17, 9.88, 8.96], [4.08, 6.85, 5.23], [4.88, 0.59, 1.47], [1.65, 0.86, 6.08], [1.19, 3.45, 0.03], [4.62, 1.38, 6.89], [3.44, 9.05, 0.3], [10.57, 4.37, 2.31], [9.9, 6.14, 0.61], [7.14, 0.68, 0.6], [2.78, 4.7, 3.63], [2.41, 0.13, 3.35], [5.94, 3.4, 0.2], [7.6, 7.03, 3.05], [6.21, 8.37, 5.24], [3.59, 9.56, 5.69], [1.71, 0.54, 0.63], [9.02, 2.58, 5.59], [5.98, 8.86, 2.37], [5.94, 9.17, 7.56], [7.61, 1.49, 3.3], [5.08, 6.33, 0.76], [6.89, 0.48, 6.16], [7.09, 4.12, 7.37], [9.85, 1.16, 0.04], [7.97, 9.9, 4.11], [6.57, 5.7, 5.42], [7.66, 10.45, 8.84], [9.19, 8.07, 5.07], [4.92, 4.37, 8.73], [8.6, 3.46, 9.98], [4.95, 0.12, 9.39], [5.41, 5.33, 3.29], [2.54, 2.77, 8.16]], "Ta": [[7.17, 7.67, 8.93], [8.72, 10.2, 10.34]], "Ti": [[5.58, 1.44, 5.28], [10.39, 3.44, 6.74], [1.86, 9.85, 5.14], [0.25, 10.52, 7.52], [0.45, 7.34, 1.17], [4.87, 8.14, 0.97], [7.81, 4.3, 5.27], [7.9, 9.28, 6.05], [5.54, 5.07, 6.95], [5.6, 1.6, 10.54], [5.55, 4.76, 1.49], [6.08, 0.52, 7.96], [9.37, 8.82, 3.17], [6.73, 10.61, 2.38], [3.89, 1.45, 2.81], [2.77, 2.37, 6.44], [7.02, 4.02, 9.27], [4.45, 4.01, 4.27], [8.89, 5.61, 2.19], [1.74, 7.1, 8.7]]}}, "density": {"method": "The volume that VASP's r²SCAN+rVV10 gave after the learned potential's quench.", "known_error": "It was 4% from the measured density (root mean square) in 45 oxide glasses and dense films.", "g_per_cm3": 4.68}, "thermal_conductivity": {"method": "Calculated by the harmonic theory of Allen and Feldman, in r²SCAN+rVV10 without spin, by our plane-wave PAW DFT code. That relaxed the cell's atoms again at its volume, to 0.003 eV/Å, and found its force constants by perturbation theory, at 500 eV and Γ. They were interpolated to 4×4×4 wavevectors, with the long-ranged forces of the Born charges. A mode's diffusivity sums its couplings to the others by the heat flux, and we gave that sum's delta function a Gaussian's standard deviation of 1.2 meV, which is four spacings of the lower half of the modes. The modes have Bose–Einstein statistics, and the structure is frozen at every temperature. Anharmonicity, the long free paths of sound waves, any electrons' heat and a film's interfaces are left out.", "known_error": "It usually reads low, and it failed its check on films. For about 55 bulk oxide glasses at room temperature, it gave a median 0.8 of the measured value, and 0.65 to 1.1 for eight in ten. About a quarter of those were measured as diffusivities, which we multiplied by our own heat capacities. For 19 oxide and nitride films the median was 0.8 too, but that range was 0.5 to 1.6, and it predicted the changes between one laboratory's films no better than assuming none. In–Zn and In–Ga–Zn oxides read 0.45 to 0.75, and no oxide of Hf or Zr could be checked. Other temperatures are nearly unchecked, and the cold values can be much lower still, as Si₃N₄'s was at 100 K.", "at_300_k_w_per_m_k": 1.05, "along_x_y_and_z_at_300_k_w_per_m_k": [1.12, 1.01, 1.04], "by_temperature_w_per_m_k": {"100 K": 0.482, "150 K": 0.701, "200 K": 0.859, "250 K": 0.973, "300 K": 1.05, "400 K": 1.16, "500 K": 1.22, "600 K": 1.25}}, "dielectric_response": {"method": "Perturbation theory in r²SCAN+rVV10 by our DFT code, on a shifted 2×2×2 mesh, with the ions' part from the harmonic modes at Γ. One soft mode can dominate that part in a cell.", "known_error": "These weren't themselves checked against measurements. In 356 oxide cells both constants were a median 2% above those of a method in VASP, whose static constant erred by about 25% against measured oxides. That one was 1.6 to 1.8 times too high for five of nine films with much La or Zr, and only 0.4 to 0.6 of the four highest measured constants, those of Nb₂O₅, SrTa₂O₆, LaLuO₃ and a bismuth borate.", "electronic_dielectric_constant": 5.54, "static_dielectric_constant": 30.8, "mean_born_charges_e": {"Nb": 6.48, "O": -2.67, "Ta": 6.87, "Ti": 5.43}}, "run_times": ["r²SCAN+rVV10 relaxation, perturbation theory with a field and Allen–Feldman sums in our DFT code (102 atoms): 568 s on 16 vCPUs (AMD EPYC)."]}